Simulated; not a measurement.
{"formula": "Ca4BiAsO", "space_group": "I4mm", "property": "Seebeck coefficient against doping and temperature", "of": {"carriers": "holes"}, "method": {"name": "Boltzmann equation at a constant relaxation time, on r²SCAN's bands with spin–orbit coupling", "program": "The DFT code and BoltzTraP2 26.3.1", "known_error": "In our only tests with gaps over 1 eV in r²SCAN, on three oxides and TiCoSb, whose gaps reach 2.2 eV, it fell short of all 14 measured coefficients, typically by a third. Our checks add no k-points between the lines that a note describes, so a value can occasionally be off by several times what they show, above all where many bands cross near an edge, as in a supercell."}, "notes": ["Each mass is that of one parabolic band with as many holes and the same conductivity or Seebeck coefficient.", "The values without an axis are for grains of all orientations side by side.", "While one sign of carrier conducts, the coefficient depends on how the relaxation time changes with energy, and not on its length. The second set of values has scattering in proportion to the density of states, which in doped crystals missed measurements by more, nearly always falling short, and sometimes had the wrong sign.", "Doping only moves the Fermi level in the static crystal's bands, which is crude at 10²¹ per cm³. Phonon drag and polarons are left out, and whether the crystal can be so doped or so heated isn't calculated.", "The remaining notes are on the crystal's structure and ground state.", "Without spin–orbit coupling, the gap in r²SCAN of a compound of Pb, Bi or Po can be far wider than the real one, as it is in PbTe and Bi₂Te₃.", "With spin–orbit coupling a gap in r²SCAN is usually too narrow, so it needn't be nearer the real one than the gap without."], "structure": {"cell": {"a": 4.613, "c": 16.346}, "sites": [["Ca", "2a", 0, 0, 0], ["Ca", "2a", 0, 0, 0.348], ["Ca", "4b", 0, 0.5, 0.1556], ["Bi", "2a", 0, 0, 0.8023], ["As", "2a", 0, 0, 0.5283], ["O", "2a", 0, 0, 0.142]], "relaxed_in": "r²SCAN", "starting_structure": "a calculated one from the Open Quantum Materials Database"}, "values": {"net_doping_per_cm3": [1e+18, 1e+19, 1e+20, 1e+21], "seebeck_coefficient_microvolt_per_K": {"300 K": [387, 201, 73, 29], "600 K": [493, 299, 133, 57], "900 K": [556, 365, 187, 82]}, "seebeck_coefficient_with_scattering_by_density_of_states_microvolt_per_K": {"300 K": [324, 141, 28, -4], "600 K": [419, 226, 67, -7], "900 K": [472, 283, 106, -1]}, "seebeck_coefficient_by_axis_microvolt_per_K": {"a": {"300 K": [387, 202, 74, 28], "600 K": [494, 300, 134, 55], "900 K": [556, 365, 186, 80]}, "c": {"300 K": [377, 190, 54, 46], "600 K": [479, 286, 132, 83], "900 K": [559, 374, 211, 109]}}, "conductivity_over_relaxation_time_1e18_per_ohm_m_s": {"300 K": [0.083, 0.8, 6.3, 33], "600 K": [0.068, 0.67, 5.7, 32], "900 K": [0.057, 0.56, 5.0, 30]}, "conductivity_over_relaxation_time_by_axis_1e18_per_ohm_m_s": {"a": {"300 K": [0.12, 1.1, 9.0, 45], "600 K": [0.097, 0.95, 8.1, 44], "900 K": [0.081, 0.79, 7.1, 42]}, "c": {"300 K": [0.014, 0.13, 0.83, 7.9], "600 K": [0.01, 0.099, 0.75, 7.4], "900 K": [0.0084, 0.082, 0.72, 6.8]}}, "undoped_seebeck_coefficient_microvolt_per_K": {"600 K": -61, "900 K": -50}, "undoped_seebeck_coefficient_with_scattering_by_density_of_states_microvolt_per_K": {"600 K": -231, "900 K": -171}, "undoped_seebeck_coefficient_by_axis_microvolt_per_K": {"a": {"600 K": -39, "900 K": -35}, "c": {"600 K": -360, "900 K": -259}}, "undoped_conductivity_over_relaxation_time_1e18_per_ohm_m_s": {"600 K": 0.00012, "900 K": 0.0067}, "undoped_conductivity_over_relaxation_time_by_axis_1e18_per_ohm_m_s": {"a": {"600 K": 0.00017, "900 K": 0.0093}, "c": {"600 K": 2.6e-05, "900 K": 0.0014}}, "undoped_carriers_of_each_sign_per_cm3": {"600 K": 840000000000000.0, "900 K": 5.4e+16}, "fermi_level_below_the_valence_band_top_eV": {"300 K": [-0.05, 0.02, 0.14, 0.45], "600 K": [-0.17, -0.04, 0.12, 0.43], "900 K": [-0.31, -0.13, 0.08, 0.41]}, "conductivity_mass_in_electron_masses": {"300 K": [0.34, 0.35, 0.45, 0.86], "600 K": [0.41, 0.42, 0.5, 0.88], "900 K": [0.5, 0.51, 0.57, 0.93]}, "seebeck_mass_in_electron_masses": {"300 K": [0.44, 0.45, 0.54, 0.97], "600 K": [0.5, 0.51, 0.56, 0.97], "900 K": [0.56, 0.57, 0.62, 0.96]}, "highest_power_factor_over_relaxation_time_1e10_W_per_m_K2_s": {"300 K": 3.7, "600 K": 10, "900 K": 21}, "doping_at_that_power_factor_per_cm3": {"300 K": 4e+19, "600 K": 1e+21, "900 K": 1e+21}, "seebeck_coefficient_at_that_power_factor_microvolt_per_K": {"300 K": 120, "600 K": 57, "900 K": 82}, "with_a_coefficient_of_at_least_100_microvolt_per_K": {"highest_power_factor_over_relaxation_time_1e10_W_per_m_K2_s": {"600 K": 10, "900 K": 20}, "doping_at_that_power_factor_per_cm3": {"600 K": 9e+19, "900 K": 5e+20}, "seebeck_coefficient_at_that_power_factor_microvolt_per_K": {"600 K": 138, "900 K": 101}}, "gap_of_these_bands_eV": 1.05}, "ground_state": {"method": "r²SCAN", "program": "dft", "energy_above_hull_meV_per_atom": 2, "magnetic_order": "none"}, "notes_on_the_results": {"notes": ["The bands have a gap of 1.05 eV, against a gap of 1.45 eV without spin–orbit coupling.", "Within 0.3 eV of their top, the valence bands have maxima at Γ (one valley).", "The sums count the calculated bands' states within 1.2 eV of the band edges, with BoltzTraP2's limit on the Fermi function's argument (fd._FD_XMAX) set to 60. For the second set, our script finds the mean squared velocity at each energy in bins of 0.005 meV, on up to eight randomly shifted k-meshes.", "BoltzTraP2 interpolated the bands from 197 k-points that symmetry leaves distinct, and misses further points near the edges by about 1 meV. The crystal's lattice planes lie up to 8.2 Å apart, so each k-point near a band edge was put on a line of 12 across the zone, at right angles to those planes. As a check, the sums were repeated with lines of half as many, and with a Fourier series that is smoother from one line to the next, each time with other random shifts. That changes the given tables of Seebeck coefficients and conductivities by 2% or less, with a coefficient's size taken as at least 86 μV/K and at most 500.", "The undoped values hang on the gap, and the coefficient above all on the assumption that electrons and holes have the same relaxation time. At 600 and 900 K they hold only for a perfect crystal, since a real one's defects can outnumber so few carriers. At 300 K so few carriers cross the gap that they aren't given.", "The highest power factor is sought among the dopings of 10¹⁷ to 10²¹ per cm³ that give the coefficient the carriers' own sign, and leave the Fermi level within 0.5 eV of the gap. At 600 and 900 K it is still rising at one of those limits. At 600 and 900 K its coefficient is under 100 μV/K in size, so the carriers' own conduction of heat would leave a poor thermoelectric."]}, "run_times": {"this_property": ["r²SCAN+SOC single point with band energies, 3 runs (7 atoms, 75 k-points): from 8 s (bands at 40 k-points) to 27 s (bands at 48 k-points) on 16 vCPUs, summing to 53 s.", "r²SCAN+SOC single point with band energies (7 atoms, 75 k-points, bands at 109 k-points): 2.6 min on 4 vCPUs (Intel Xeon).", "BoltzTraP2, band interpolation and Boltzmann transport, 3 runs (7 atoms, 18 bands): from 22 s to 26 s (both of those: 197 irreducible k-points) on 4 vCPUs (AMD EPYC), summing to 72 s.", "BoltzTraP2, band interpolation and search for valleys (7 atoms, 18 bands, 94 irreducible k-points): 3 s on 4 vCPUs (AMD EPYC).", "Together these used 30 vCPU-minutes."]}}